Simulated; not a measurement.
{"material": "an amorphous solid of 27.4% PbO, 3.9% Bi₂O₃, 68.7% SiO₂ by moles", "nominal_atomic_percent": {"Bi": 2.75, "O": 62.95, "Pb": 9.78, "Si": 24.52}, "how_its_cells_were_made": "The learned potential PET-MAD-S 1.6 cooled 6 melts of about 100 atoms (starting temperature 3700 to 4300 K) at 82 to 95 K/ps, with its pressure corrected to DFT's, to 45% of their starting temperature, and then to 300 K in a few ps. VASP, in r²SCAN+rVV10 without spin, then relaxed each glass's atoms and volume at 0 K. Springs kept the hot anions from pairing. So fast a quench leaves more disorder than a real glass has, and the composition may really crystallise or unmix.", "cell": "Number 2 of 6. One cell's values scatter about the glass's.", "atoms_in_the_cell": {"Bi": 4, "O": 63, "Pb": 9, "Si": 24}, "structure": {"method": "A learned potential's quench, last relaxed in r²SCAN+rVV10 by our DFT code.", "cubic_cell_side_angstrom": 11.461, "positions_angstrom": {"Bi": [[5.56, 11.07, 0.42], [9.08, 9.04, 8.05], [2.59, 0.32, 3.43], [2.95, 0.84, 7.6]], "O": [[1.92, 10.08, 7.29], [0.67, 4.81, 10.18], [3.68, 7.78, 11.35], [4.42, 9.56, 7.02], [10.63, 8.95, 0.16], [10.93, 8.41, 2.69], [2.07, 1.1, 10.35], [8.63, 11.09, 8.39], [10.83, 3.06, 5.69], [7.21, 6.72, 0.1], [4.5, 6.24, 1.72], [2.99, 3.09, 0.54], [4.32, 7.81, 4.48], [11.05, 5.88, 3.45], [6.98, 3.22, 1.31], [0.04, 4.17, 1.43], [6.02, 10.84, 5.53], [1.44, 9.94, 10.82], [3.69, 0.74, 5.5], [1.81, 2.77, 4.63], [7.01, 9.02, 7.11], [8.41, 1.31, 5.98], [1.78, 5.25, 5.54], [11.25, 7.79, 5.26], [7.48, 6.01, 9.14], [9.08, 4.38, 2.46], [7.51, 1.86, 9.06], [7.19, 11.19, 10.62], [10.14, 6.46, 1.1], [10.13, 6.11, 8.88], [4.82, 1.45, 10.92], [5.87, 8.51, 1.36], [0.65, 7.47, 10.05], [7.28, 6.27, 6.04], [7.08, 6.59, 2.81], [8.57, 4.42, 7.56], [8.23, 2.07, 3.42], [4.73, 0.16, 3.28], [5.64, 7.8, 9.64], [3.75, 2.82, 7.84], [8.23, 8.46, 9.84], [2.98, 0.29, 0.91], [4.05, 3.98, 5.43], [6.0, 11.31, 8.17], [1.07, 1.32, 6.75], [5.93, 4.23, 7.26], [4.48, 10.1, 10.39], [3.16, 8.31, 8.91], [9.43, 2.03, 1.19], [0.38, 0.39, 0.94], [3.57, 5.43, 7.52], [0.94, 6.02, 7.82], [1.79, 7.35, 3.54], [7.68, 3.82, 5.26], [8.5, 8.49, 1.62], [6.05, 1.89, 4.85], [0.19, 0.79, 4.32], [3.45, 8.8, 2.22], [10.93, 9.65, 9.06], [2.52, 7.65, 6.51], [2.99, 4.55, 3.12], [8.98, 4.05, 10.21], [2.28, 9.81, 4.3]], "Pb": [[10.14, 0.26, 2.38], [9.53, 1.85, 7.74], [6.54, 3.38, 10.49], [10.53, 5.28, 5.87], [5.57, 4.75, 2.96], [11.01, 2.94, 10.99], [0.24, 10.04, 5.86], [6.59, 8.0, 4.76], [2.24, 5.15, 0.99]], "Si": [[4.37, 7.78, 1.35], [3.29, 1.69, 11.37], [2.64, 4.17, 4.61], [0.28, 6.07, 9.33], [0.19, 7.4, 3.77], [7.29, 0.26, 9.11], [5.17, 0.54, 4.8], [7.12, 7.31, 10.04], [0.54, 2.02, 5.35], [3.03, 8.41, 3.76], [7.28, 4.77, 6.53], [7.64, 2.22, 4.94], [8.84, 5.13, 9.05], [10.43, 5.17, 2.07], [8.39, 2.95, 2.03], [4.26, 8.54, 10.06], [4.33, 4.06, 7.04], [5.92, 10.17, 7.02], [10.05, 8.07, 1.36], [2.25, 6.1, 6.87], [7.19, 7.51, 1.51], [0.17, 9.01, 10.33], [3.01, 8.9, 7.42], [1.58, 11.4, 0.01]]}}, "density": {"method": "The volume that VASP's r²SCAN+rVV10 gave after the learned potential's quench.", "known_error": "It was 4% from the measured density (root mean square) in 45 oxide glasses and dense films.", "g_per_cm3": 4.83}, "thermal_conductivity": {"method": "Calculated by the harmonic theory of Allen and Feldman, in r²SCAN+rVV10 without spin, by our plane-wave PAW DFT code. That relaxed the cell's atoms again at its volume, to 0.003 eV/Å, and found its force constants by perturbation theory, at 500 eV and Γ. They were interpolated to 4×4×4 wavevectors, with the long-ranged forces of the Born charges. A mode's diffusivity sums its couplings to the others by the heat flux, and we gave that sum's delta function a Gaussian's standard deviation of 1.3 meV, which is four spacings of the lower half of the modes. The modes have Bose–Einstein statistics, and the structure is frozen at every temperature. Anharmonicity, the long free paths of sound waves, any electrons' heat and a film's interfaces are left out.", "known_error": "It usually reads low, and it failed its check on films. For about 55 bulk oxide glasses at room temperature, it gave a median 0.8 of the measured value, and 0.65 to 1.1 for eight in ten. About a quarter of those were measured as diffusivities, which we multiplied by our own heat capacities. For 19 oxide and nitride films the median was 0.8 too, but that range was 0.5 to 1.6, and it predicted the changes between one laboratory's films no better than assuming none. In–Zn and In–Ga–Zn oxides read 0.45 to 0.75, and no oxide of Hf or Zr could be checked. Other temperatures are nearly unchecked, and the cold values can be much lower still, as Si₃N₄'s was at 100 K.", "at_300_k_w_per_m_k": 0.523, "along_x_y_and_z_at_300_k_w_per_m_k": [0.598, 0.467, 0.504], "by_temperature_w_per_m_k": {"100 K": 0.286, "150 K": 0.376, "200 K": 0.44, "250 K": 0.487, "300 K": 0.523, "400 K": 0.574, "500 K": 0.606, "600 K": 0.627}}, "dielectric_response": {"method": "Perturbation theory in r²SCAN+rVV10 by our DFT code, on a shifted 2×2×2 mesh, with the ions' part from the harmonic modes at Γ. One soft mode can dominate that part in a cell.", "known_error": "These weren't themselves checked against measurements. In 356 oxide cells both constants were a median 2% above those of a method in VASP, whose static constant erred by about 25% against measured oxides. That one was 1.6 to 1.8 times too high for five of nine films with much La or Zr, and only 0.4 to 0.6 of the four highest measured constants, those of Nb₂O₅, SrTa₂O₆, LaLuO₃ and a bismuth borate.", "electronic_dielectric_constant": 3.11, "static_dielectric_constant": 10.4, "mean_born_charges_e": {"Bi": 3.67, "O": -1.91, "Pb": 2.89, "Si": 3.32}}, "run_times": ["r²SCAN+rVV10 relaxation, perturbation theory with a field and Allen–Feldman sums in our DFT code (100 atoms): 530 s on 16 vCPUs (AMD EPYC)."]}